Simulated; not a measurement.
{"formula": "RuSiON5H12F7", "space_group": "Pc", "property": "orbital make-up of the electronic states", "method": {"name": "r²SCAN+rVV10, with Löwdin's projections of the states", "program": "our DFT code", "known_error": "In our tests on 61 crystals, our DFT code and VASP agreed within 0.05 eV on a centre and 1 point on a share nine times in ten, but another choice of orbitals often changes a share by 10 to 60% of itself, and typically moves a centre by 0.1 eV, or by 0.3 for an early metal's d and 0.7 for a metal's p."}, "notes": ["Our DFT code projects the states on free atoms' orbitals, made orthogonal by Löwdin's method, and our own script averages over energy, so counts and shares are approximate.", "A shell's centre is the mean energy of the middle 80% of its filled states, over all its element's atoms, and its marks are the means around their 10% and 90% points. Its count includes its share of the bonds, so a formally empty shell has one too.", "What a shell has below the lowest energy that is counted, as in the 2s bands of N, O and F, is left out, so its count can be short.", "Energies are from the valence-band top, and states are counted down to −12 eV. A shell may have gaps between its marks, so its centre is a mean and needn't be a level. Weight in a distant band can pull a mark far out, and the centre too.", "The shares of the highest filled and the lowest empty state are means over any states that are degenerate with them. Those within 0.3 eV can differ, since a flatter band nearby can outweigh that state.", "The rest of the states lies in shells that aren't named, such as most elements' outer s, or in no orbital, as between the atoms. Most metals' empty p shells aren't projected on, so their neighbours' counts and shares take in part of that weight.", "The remaining notes are on the crystal's structure and ground state.", "In a crystal of molecules, the gap in r²SCAN+rVV10 was typically 35 to 45% narrower than by G₀W₀ in our tests."], "structure": {"cell": {"a": 6.684, "b": 7.373, "c": 10.264, "beta": 111.35}, "sites": [["Ru", "2a", 0.0013, 0.1696, -0.0022], ["Si", "2a", 0.4761, 0.3389, 0.4868], ["O", "2a", 0.156, 0.2309, 0.7758], ["N", "2a", 0.022, 0.4371, 0.071], ["N", "2a", 0.0866, 0.2119, 0.8619], ["N", "2a", 0.3212, 0.1294, 0.1361], ["N", "2a", 0.6716, 0.2034, 0.8859], ["N", "2a", 0.9586, 0.1087, 0.4516], ["H", "2a", 0.0358, 0.4295, 0.1732], ["H", "2a", 0.0986, 0.1789, 0.4964], ["H", "2a", 0.1536, 0.5061, 0.0699], ["H", "2a", 0.3227, 0.1123, 0.2352], ["H", "2a", 0.3883, 0.0185, 0.1088], ["H", "2a", 0.4155, 0.2393, 0.1384], ["H", "2a", 0.5927, 0.087, 0.8918], ["H", "2a", 0.6102, 0.3038, 0.9291], ["H", "2a", 0.6364, 0.2362, 0.7834], ["H", "2a", 0.8517, 0.1579, 0.493], ["H", "2a", 0.8893, 0.5123, 0.0178], ["H", "2a", 0.9049, 0.1359, 0.3469], ["F", "2a", 0.2314, 0.3829, 0.3663], ["F", "2a", 0.3581, 0.2868, 0.6037], ["F", "2a", 0.4467, 0.1141, 0.4357], ["F", "2a", 0.5006, 0.4419, 0.0403], ["F", "2a", 0.5978, 0.385, 0.3736], ["F", "2a", 0.7169, 0.2874, 0.6112], ["F", "2a", 0.9157, 0.1123, 0.1542]], "relaxed_in": "r²SCAN+rVV10", "starting_structure": "a measured one from the Crystallography Open Database"}, "values": {"filled_shells": {"Ru 4d": {"electrons_per_atom": 6.1, "centre_eV": -1.98, "lower_mark_eV": -6.4, "upper_mark_eV": 0.0}, "Si 3p": {"electrons_per_atom": 0.6, "centre_eV": -5.71, "lower_mark_eV": -6.6, "upper_mark_eV": -5.0}, "O 2p": {"electrons_per_atom": 3.9, "centre_eV": -6.07, "lower_mark_eV": -8.3, "upper_mark_eV": -1.0}, "N 2p": {"electrons_per_atom": 3.9, "centre_eV": -5.65, "lower_mark_eV": -7.6, "upper_mark_eV": -2.2}, "H 1s": {"electrons_per_atom": 0.4, "centre_eV": -6.64, "lower_mark_eV": -7.5, "upper_mark_eV": -4.5}, "F 2p": {"electrons_per_atom": 5.7, "centre_eV": -3.57, "lower_mark_eV": -6.2, "upper_mark_eV": -2.1}}, "shares_within_0.3_eV_of_the_valence_band_top_percent": {"Ru 4d": 91, "H 1s": 5, "N 2p": 3, "F 2p": 1}, "shares_within_0.3_eV_of_the_conduction_band_bottom_percent": {"N 2p": 43, "Ru 4d": 29, "O 2p": 23, "F 2p": 2, "H 1s": 1, "the rest": 2}, "shares_of_the_highest_filled_state_percent": {"Ru 4d": 91, "H 1s": 4, "N 2p": 3, "F 2p": 2}, "shares_of_the_lowest_empty_state_percent": {"N 2p": 42, "Ru 4d": 30, "O 2p": 22, "F 2p": 3, "H 1s": 1, "the rest": 3}}, "ground_state": {"method": "r²SCAN+rVV10", "program": "our DFT code", "energy_above_hull_meV_per_atom": 44, "magnetic_order": "none"}, "run_times": {"this_property": ["Our DFT code, r²SCAN+rVV10 single point with density of states (54 atoms, 48 k-points, 432-point k-mesh for the density of states): 2.2 min on 16 vCPUs (AMD EPYC)."]}}